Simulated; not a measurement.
{"formula": "GdScO3", "space_group": "Pnma", "property": "the electronic and static permittivities, Born charges and optical vibrations at Γ", "method": {"name": "the dielectric response, starting from the crystal as relaxed in PBE", "program": "our DFT code", "run_in": "PBE", "as_run": ["Our DFT code calculated the response to a field and the vibrations at Γ by perturbation theory in PBE, for the relaxed crystal, in its magnetic order."], "by_quantity": ["birefringence: PBE, of the electrons alone, at long wavelengths; in size", "refractive index: PBE, of the electrons alone, at long wavelengths"], "in_general": "Perturbation theory gives the electronic permittivity and, except in most magnets, the Born charges. Where it can't take the ground state's functional, another stands in. Harmonic vibrations give the ions' part. Against measurements, r²SCAN's electronic permittivity was typically 5% off (HSE06's 2%), at worst 31% high or 66% low, and the top frequency 3%. Across 120 crystals, r²SCAN's static permittivity was typically 4% off below 20, and 21% above. Our DFT code gives the electrons' response and force constants. A repeat uses VASP. Our own scripts take slopes where runs give only forces or Berry phases, impose symmetry and sum rules, find the modes, and apply Gonze and Lee's formulas."}, "notes": ["Our DFT code calculated the response to a field and the vibrations at Γ by perturbation theory in PBE, for the relaxed crystal, in its magnetic order."], "structure": {"cell": {"a": 5.775, "b": 8.016, "c": 5.51}, "sites": [["Gd", "4c", 0.0593, 0.25, 0.4815], ["Sc", "4a", 0, 0, 0], ["O", "4c", 0.4483, 0.25, 0.6236], ["O", "8d", 0.1958, 0.565, 0.6939]], "relaxed_in": "PBE", "starting_structure": "a measured one from the Crystallography Open Database"}, "values": {"electronic_permittivity": 4.98, "static_permittivity": 31.3, "refractive_index": 2.232, "birefringence": 0.062, "lowest_optical_vibration_at_Γ_in_cm⁻¹": 81, "highest_vibration_at_Γ_without_the_longitudinal_shift_in_cm⁻¹": 632, "highest_vibration_at_Γ_with_the_longitudinal_shift_in_cm⁻¹": 643}, "notes_on_the_results": {"notes": ["Electronic permittivity ε∞, with the ions held: 5.05 along a, 4.81 along b and 5.08 along c, with a mean of 4.98. Well below the gap and above the vibrations, the mean gives a refractive index of 2.232, and the birefringence is 0.062.", "Born charges in e, as means over directions: Gd +3.96 (principal values +3.58, +3.94 and +4.35), Sc +4.07, O1 −2.69 (principal values −3.05, −3.04 and −1.98), O2 −2.67 (principal values −3.30, −2.55 and −2.15).", "Static permittivity, with the ions free and the cell held: 26.4 along a, 36.6 along b and 30.9 along c, with a mean of 31.3. Of the 26.3 that the ions add to the mean, 6.76 comes from the vibration at 110 cm⁻¹ (kinetic energy 70% O, 19% Gd and 10% Sc), 4.33 from that at 156 cm⁻¹ (55% O, 29% Gd and 15% Sc) and 2.57 from that at 179 cm⁻¹ (44% O, 33% Gd and 23% Sc). The lowest vibration that adds 0.1 or more is at 90 cm⁻¹ (82% Gd and 13% Sc), and adds 0.34. The polar vibrations' mean frequency, weighted by what each adds and taken over inverse squares, is 159 cm⁻¹.", "Optical vibrations at Γ, without the longitudinal shift, run from 81 to 632 cm⁻¹, and number 57. The lowest one's kinetic energy is 77% Gd and 17% O, and the highest one's 100% O. With the field that a long polar wave brings, the highest frequency in any direction is 643 cm⁻¹, and that vibration's kinetic energy is 76% O and 20% Sc."]}, "run_times": {"this_calculation": ["Our DFT code, PBE DFPT Γ-point phonons, permittivity and Born charges with their ground state (20 atoms, 36 k-points, 144-point k-mesh for the field's response in a reduced basis, spin-polarised): 8.7 min on 16 vCPUs (AMD EPYC)."]}}